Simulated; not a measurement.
{"formula": "KPuP2S7", "space_group": "P2_1/c", "property": "refractive index and optical absorption", "method": {"name": "r²SCAN by independent particles, moved to HSE06's gap, without excitons, local fields, phonons or spin–orbit coupling", "program": "dft", "known_error": "We have no test on magnets, and in our tests on 54 other crystals with direct gaps over 1.2 eV, it missed the refractive index measured below the gap by 3% on average."}, "notes": ["Spin–orbit coupling, which is left out, splits a partly filled f shell, and may change the gap and this spectrum markedly.", "The onsets share the error of HSE06's gap. We have no test on such magnets, and in our tests on four magnetic dioxides of actinides HSE06 missed the measured gap by 0.3 eV on average.", "Coordinates of k are in the reciprocal axes of the conventional cell.", "The remaining notes are on the crystal's structure and ground state.", "A partly filled 5f shell has several states in r²SCAN, and a calculation can end in one that is up to 0.1 eV per atom above the lowest, with another gap and another ranking of the magnetic orders.", "r²SCAN puts the filled 5f levels of plutonium too high and the empty ones too low, so the real gap may be much wider than r²SCAN's.", "With spin–orbit coupling a gap in r²SCAN is usually too narrow, so it needn't be nearer the real one than the gap without.", "r²SCAN can choose the wrong magnetic order, or give one to a crystal that really has none."], "caution": "Some of these results are doubtful; see the notes after them.", "structure": {"cell": {"a": 9.789, "b": 12.351, "c": 9.064, "beta": 90.4}, "sites": [["K", "4e", 0.1003, 0.1938, 0.1317], ["Pu", "4e", 0.3591, 0.6408, 0.6099], ["P", "4e", 0.2269, 0.6014, 0.9784], ["P", "4e", 0.3117, 0.0385, 0.804], ["S", "4e", 0.132, 0.7084, 0.1105], ["S", "4e", 0.1344, 0.5554, 0.7901], ["S", "4e", 0.1642, 0.5222, 0.4337], ["S", "4e", 0.2483, 0.0537, 0.5802], ["S", "4e", 0.3497, 0.1957, 0.8526], ["S", "4e", 0.4114, 0.6664, 0.929], ["S", "4e", 0.4796, 0.5571, 0.3227]], "relaxed_in": "r²SCAN", "starting_structure": "a measured one from the Crystallography Open Database"}, "values": {"refractive_index_at_long_wavelengths": 2.09, "electronic_permittivity": 4.36, "refractive_index_at_589_nm": 2.14, "refractive_index_at_589_nm_by_polarisation": {"at 5° from a": 2.1, "along b": 2.14, "nearly perpendicular to the ab plane": 2.19}, "birefringence_at_long_wavelengths": 0.079, "birefringence_at_589_nm": 0.092, "abbe_number": 26, "onset_of_direct_absorption_at_1_per_μm_eV": 3.18, "onset_above_band_gap_eV": 0.03, "onset_of_direct_absorption_at_10_per_μm_eV": 4.94, "direct_absorption_at_589_nm_per_μm": 0, "efficiency_of_an_ideal_solar_cell_0.5_μm_thick_by_direct_absorption_percent": 2.0}, "ground_state": {"method": "r²SCAN", "program": "dft", "energy_above_hull_meV_per_atom": 0, "magnetic_order": "ferromagnetic", "kind_of_order_is_decided_in_this_method": false}, "notes_on_the_results": {"notes": ["Every transition is moved up by 2.23 eV, which makes the least direct gap 3.17 eV, as in HSE06. That is also its band gap, to within 0.02 eV.", "The transition across r²SCAN's least direct gap, at a point near k = (0.44, 0, −0.22), is forbidden or nearly so: its Kane energy 2|p|²/m is under 0.01 eV. The first transition at that point whose mean Kane energy is 1 eV or more lies 2.60 eV higher.", "The polarisations' onsets lie close together: their spread, from where one reaches 1 per μm to where all do, is 0.04 eV.", "Up to 10 eV, the mean ε₂, smoothed by 0.1 eV, has peaks of 0.31 at 3.3 eV and 5.9 at 7.4 eV.", "Sunlight (AM1.5G) offers 1.2 mA/cm² above the band gap of 3.15 eV, of which a film 500 nm thick on a mirror, with no reflection at its front, absorbs 0.8. With only the radiative loss of a perfect absorber with that gap, a film's efficiency would be 2.0%. That is as uncertain as the absorption near the edge.", "The shift exceeds the gap that it corrects, so the strength of the absorption near the edge is uncertain. Where that absorption is strong, the index is uncertain too, even at long wavelengths. In a magnet one shift for all transitions is crude, and those within an ion's own shell, which colour many such crystals, are missing. With Pu, spin–orbit coupling could lower the edge by anything from almost nothing to about 1.2 eV, and no value from this spectrum is corrected for that. If p, d or f levels of Pu form a band edge, spin–orbit coupling mixes them, which can brighten a weak or forbidden transition, though not one that parity forbids. r²SCAN misplaces the f levels of Pu, so the transitions from or to them are unreliable.", "The remaining notes are on the crystal's structure and ground state.", "The ground state's moments on plutonium are the spins alone, without the orbital moments that spin–orbit coupling brings. The real moments on plutonium, and their order, may be quite different, or they may vanish.", "The magnetic order is undecided, since the lowest states are too close to rank with confidence.", "The ground state's band edges weren't searched for again with spin–orbit coupling, so its gap with that may be too wide."]}, "run_times": {"this_property": ["HSE06 single point with band energies, 2 runs (44 atoms, 4 k-points, bands at 6 k-points, spin-polarised): 21 to 32 min each on 32 vCPUs (AMD EPYC).", "PBEsol+U single point, 2 runs (44 atoms, 4 k-points, spin-polarised): 66 s to 2.0 min each on 4 vCPUs (AMD EPYC).", "PBEsol+U search for the lowest filling of the orbitals (44 atoms, 4 k-points, spin-polarised, light settings): 2.6 min on 16 vCPUs (AMD EPYC).", "r²SCAN single point with independent-particle optics, 2 runs (44 atoms, 32 k-points, spin-polarised): 4.5 min (1 k-point for the optics, 113 empty bands) and 93 min (247 empty bands, k·p interpolation between the k-points) on 16 vCPUs (AMD EPYC).", "Together these used 55 vCPU-hours."]}}